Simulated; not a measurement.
{"formula": "Fe3PtAs8", "space_group": "P2/m", "property": "plasma frequency and Fermi velocity", "method": {"name": "r²SCAN", "program": "The DFT code and BoltzTraP2 26.3.1", "known_error": "In our tests on 28 metals, its plasma frequencies missed the measured ones by 13% in the median and were mostly too high, most of all in the magnets Fe and FeSn, at 1.7 and 2.6 times the measured."}, "notes": ["BoltzTraP2 interpolated the bands from 278 irreducible k-points. The sums over the Fermi surface are at 300 K, without spin–orbit coupling. The plasma frequency is Drude's, unscreened. All electrons are taken to have one mean free path λ, which isn't calculated. Correlations that make electrons heavier are left out.", "These are the figures of the magnetic order that is given, and can change much with that order.", "The remaining notes are on the crystal's structure and ground state.", "r²SCAN puts the magnetic metals Cr, Fe and Co too low in energy beside many of their compounds, so one that has been made can seem unstable, most of all where that element is among its competing phases.", "r²SCAN can give a metal moments that are too large, or that the real one lacks, and can choose the wrong order."], "structure": {"cell": {"a": 5.159, "b": 3.187, "c": 12.006, "beta": 89.83}, "sites": [["Fe", "1a", 0, 0, 0], ["Fe", "2n", 0.4964, 0.5, 0.7518], ["Pt", "1c", 0, 0, 0.5], ["As", "2m", 0.1867, 0, 0.6926], ["As", "2m", 0.1948, 0, 0.1826], ["As", "2n", 0.3158, 0.5, 0.9321], ["As", "2n", 0.333, 0.5, 0.4271]], "relaxed_in": "r²SCAN", "starting_structure": "a guess, made by putting other elements into a structure that a learned potential had relaxed, and scaling its cell"}, "values": {"plasma_frequency_eV": 2.4, "rms_fermi_velocity_1e5_m_per_s": 4.5, "resistivity_times_mean_free_path_1e-16_ohm_m2": 40.5, "lowest_plasma_frequency_eV": 1.31, "highest_plasma_frequency_eV": 3.65, "resistivity_times_mean_free_path_along_best_axis_1e-16_ohm_m2": 18.5, "resistivity_times_mean_free_path_along_worst_axis_1e-16_ohm_m2": 119, "spin_polarisation_of_current_percent": -19}, "ground_state": {"method": "r²SCAN", "program": "dft", "energy_above_hull_meV_per_atom": 37, "magnetic_order": "ferrimagnetic", "kind_of_order_is_decided_in_this_method": false}, "notes_on_the_results": {"notes": ["The plasma frequency is 3.65 eV along b, 1.49 at 12° from the normal to the bc plane and 1.31 at 12° from c, with a root mean square of 2.40.", "The resistivity times λ is 18.5 × 10⁻¹⁶ Ω m² along b, 85.7 at 2° from the normal to the bc plane and 119 at 2° from c, with a harmonic mean of 40.5.", "The mean plasma frequency is 1.53 eV for the majority spin and 1.85 eV for the minority spin, which add in squares. In these sums the two spins have 0.06 and 0.11 states per eV and atom, with root-mean-square velocities of 4.81 and 4.33 × 10⁵ m/s. With one relaxation time, the current's spin polarisation is 19%, in favour of the minority spin."]}, "run_times": {"this_property": ["r²SCAN single point with band energies, 3 runs (12 atoms, 420 k-points, spin-polarised): from 34 s (bands at 278 k-points) to 56 s (bands at 110 k-points) on 16 vCPUs (AMD EPYC), summing to 2.2 min.", "BoltzTraP2, band interpolation and Boltzmann transport, 2 runs (12 atoms, 11 bands): 6 s (278 irreducible k-points) and 7 s (110 irreducible k-points) on 4 vCPUs (AMD EPYC).", "Together these used 36 vCPU-minutes."]}}